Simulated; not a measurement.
{"property": "migration barrier of a dopant or an impurity", "host": "W", "host_structure": "bcc", "guest": "Cr", "defect": "Cr on a site of W, paired with a vacancy of W", "definition": "The highest point of the lowest path that was found on which the guest can travel without end in at least one direction, counted from the defect's lowest form (a form is a relaxed local minimum). As for diffusion in equilibrium, the path needn't pass through that form, though a guest that starts there has to get out of it first. Only paths on which the vacancy stays within 4.5 Å of the guest's site count, so the path has any way that the vacancy needs round the guest as well as their exchange. It leaves out the energy to form the vacancy.", "method": "Plane-wave PAW DFT in our DFT code, on the host's r²SCAN lattice, with the supercell fixed and all atoms free. Forms were relaxed from many starts and joined by climbing-image elastic bands, in r²SCAN at 420 eV, in 128 sites with 2×2×2 k-points. In all it took 11 relaxations and 11 bands in r²SCAN. r²SCAN's barrier is from single points on the deciding structures, at 520 eV with 4×4×4 k-points. The moments were free, from one start in which none was reversed. There is no zero-point, thermal, spin–orbit or added dispersion term.", "known_errors": "r²SCAN missed 10 measured activation energies of solutes in Cu and Al by 0.23 eV on average (at worst 0.56 too low). No other host was checked. The search can miss a lower form or path. A second one, with other random starts and twice the effort, moved 3 of 97 barriers by over 0.1 eV. VASP, on the same structures, came within 0.02 eV of 18 r²SCAN barriers of closed-shell defects in hosts with a gap, on average, and 0.11 at worst.", "doubts": ["Some of these results are doubtful; see the notes after them."], "migration_barrier_eV": {"r2SCAN": 1.85}, "r2SCAN_barrier_is_for_travel": "in all three dimensions", "highest_hop_in_which_the_guest_moves": {"top_over_the_lowest_form_eV": {"r2SCAN": 1.39}, "top_over_its_own_lower_end_in_r2SCAN_as_relaxed_eV": 1.13}, "diffusion_by_thermal_vacancies": {"about": "The activation energy is the formation energy, less the binding (positive if they attract), plus the migration barrier, all in r²SCAN.", "r2SCAN_vacancy_formation_eV": 3.67, "r2SCAN_binding_of_the_lowest_pair_eV": 0.01, "r2SCAN_activation_energy_eV": 5.51}, "directions": {"about": "These are r²SCAN's as relaxed, and those by extent count from form A. Directions and planes are in the conventional cell, and stand for their equivalents, which together may span more dimensions than one path does. All but the lowest had a lighter search, and so are upper bounds.", "r2SCAN_barriers_by_extent_of_travel_eV": {"in all three dimensions": 1.59}}, "path": {"about": "Structures and energies here are r²SCAN's as relaxed, before the final single points, and energies count from form A. A letter stands for all of a form's copies by symmetry, and a hop may be taken either way. Up to five of the lowest forms are listed, with those on the path. Other atoms than those named may lie well off their sites.", "forms": {"A": {"r2SCAN_energy_eV": 0.0, "is": "Cr on a site of W, with a site of W empty 3.2 Å from its own. Nearest to the guest are 8 W at 2.67 to 2.74 Å and 5 W at 3.15 to 3.19 Å."}, "B": {"r2SCAN_energy_eV": 0.04, "is": "Cr on a site of W, with a site of W empty 4.5 Å from its own. Nearest to the guest are 8 W at 2.71 to 2.72 Å and 6 W at 3.14 to 3.16 Å."}, "C": {"r2SCAN_energy_eV": 0.04, "is": "Cr on a site of W, with a site of W empty 2.7 Å from its own. Nearest to the guest are 7 W at 2.69 to 2.71 Å and 6 W at 3.14 to 3.15 Å."}}, "hops": [{"hop": 1, "between": ["C", "A"], "largest_moves": "W by 2.7 Å", "r2SCAN_energies_along_it_eV": [0.04, 0.89, 1.59, 1.52, 1.41, 1.06, 0.49, 0.0], "is_the_highest": true, "its_moments_or_occupations_change_on_the_way": true}, {"hop": 2, "between": ["C", "C"], "largest_moves": "Cr by 2.8 Å", "r2SCAN_energies_along_it_eV": [0.04, 0.37, 1.03, 1.17, 1.09, 0.76, 0.3, 0.04]}], "a_sequence_of_hops_that_repeats": [1, 2, 1], "at_the_highest_saddle": "Nearest to the guest are 8 W at 2.64 to 2.78 Å and 5 W at 3.13 to 3.15 Å."}, "r2SCAN_as_relaxed_by_sites_in_the_supercell_eV": {"128": 1.59}, "structures": {"about": "The cells are the host's r²SCAN ones. The atoms are those within 4.5 Å of the guest, in Å from it, as r²SCAN relaxed them. The saddle needn't lie beside the lowest form.", "space_group": "Im-3m (229)", "conventional_cell_ang": [[3.169, 0.0, 0.0], [0.0, 3.169, 0.0], [0.0, 0.0, 3.169]], "supercell_ang": [[0.0, 12.676, 0.0], [12.676, 0.0, 0.0], [0.0, 0.0, -12.676]], "lowest_form": ["Cr 0.00 0.00 0.00", "W 1.55 -1.54 1.54", "W 1.55 -1.54 -1.54", "W 1.55 1.54 1.54", "W 1.55 1.54 -1.54", "W -1.60 -1.57 1.57", "W -1.60 -1.57 -1.57", "W -1.60 1.57 1.57", "W -1.60 1.57 -1.57", "W -0.03 0.00 -3.15", "W -0.03 3.15 0.00", "W -0.03 -3.15 0.00", "W -0.03 0.00 3.15", "W -3.19 0.00 0.00", "W 3.13 -3.14 0.00", "W 3.13 0.00 -3.14", "W 3.13 0.00 3.14", "W 3.13 3.14 0.00", "W -0.02 -3.15 3.15", "W -0.02 -3.15 -3.15", "W -0.02 3.15 -3.15", "W -0.02 3.15 3.15", "W -3.19 -3.16 0.00", "W -3.19 0.00 3.16", "W -3.19 0.00 -3.16", "W -3.19 3.16 0.00"], "highest_saddle": ["Cr 0.00 0.00 0.00", "W -1.49 -1.49 -1.59", "W -1.53 -1.53 1.55", "W 0.63 0.63 -2.52", "W -1.53 1.61 1.54", "W 1.61 -1.53 1.54", "W 1.61 1.61 1.51", "W -1.60 1.65 -1.56", "W 1.65 -1.60 -1.56", "W 0.04 -3.13 -0.01", "W -3.13 0.04 -0.01", "W 0.04 0.04 3.14", "W 3.15 0.06 -0.07", "W 0.06 3.15 -0.07", "W -3.11 -3.11 -0.03", "W -3.12 0.04 3.14", "W 0.04 -3.12 3.14", "W -3.09 0.05 -3.18", "W 0.05 -3.09 -3.18", "W 3.20 0.04 3.13", "W 0.04 3.20 3.13", "W -3.13 3.21 -0.02", "W 3.21 -3.13 -0.02"]}, "notes_on_the_results": {"doubts": ["The final single points moved r²SCAN's barrier by +0.25 eV, so it depends on the k-points, or on which electronic state a run finds."]}, "warnings_in_any_run_including_those_set_aside": {"cutoff_below_recommended": "The cutoff of 420 eV is below the recommended 500 eV.", "lost_moment": "An atom or the cell lost its initial magnetic moment.", "changed_spin": "The magnetic moment of an atom or the cell changed by 0.1 Bohr magnetons between two SCF runs.", "neb_electronic_states": "The barrier may be based on energies from two different electronic states."}, "run_times": ["a stretch of the search, which is many r²SCAN relaxations and elastic bands, in our DFT code, 4 runs (127 atoms): 4,054 to 7,940 s each on 32 vCPUs (AMD EPYC, Intel Xeon).", "r²SCAN single point, at the higher cutoff and on the finer mesh, in our DFT code, 8 runs (127 atoms): 390 to 2,193 s each on 32 vCPUs (AMD EPYC, Intel Xeon).", "r²SCAN relaxation and single point of a cell without the pair, in our DFT code, 2 runs (127 to 128 atoms): 449 to 454 s each on 16 vCPUs (AMD EPYC).", "r²SCAN relaxation and single point of a cell without the pair, in our DFT code, 4 runs (127 to 128 atoms): 595 to 2,390 s each on 32 vCPUs (AMD EPYC, Intel Xeon)."]}